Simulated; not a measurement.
{"material": "amorphous B₅₈Si₃₀Y₁₂ oxide", "family": "silicate glasses and oxynitrides", "design": {"base": "B", "second": "Si", "second_percent": 30, "third": "Y", "third_percent": 12, "fourth": null, "fourth_percent": 0, "nitrogen": 0}, "nominal_atomic_percent": {"B": 21.89, "O": 62.26, "Si": 11.32, "Y": 4.53}, "method": "One cell of this glass, which learned potentials quenched from the melt and DFT then relaxed. One cell's values scatter about the glass's. Springs kept the hot anions from pairing. So fast a quench leaves more disorder than a real glass has, and the composition may really crystallise or unmix. VASP then calculated the cells in r²SCAN+rVV10 at one k-point, without spin. A cell counts as relaxed if no force is over 0.15 eV/Å. A learned potential proposes how the ions follow a strain or a field, and directions in which it slides are pinned. That can leave one cell's modulus a fifth too high. The moduli are Voigt's averages, an upper bound. Neighbours are counted within 1.32 times the cation's usual distance to its three nearest anions, and their means are over the cations. The mean bond length averages each kind of bond's median. The formation energy is from the elements' crystals and molecules, whose runs had their own cutoff and k-meshes, with no correction. The electrons' responses are plain r²SCAN's. The spectrum is of independent electrons on a finer mesh, with the empty bands raised by HSE06's shift. Tauc's line is fitted where α is 30,000 to 200,000 per cm, and no gap is given where it ends well below the cells' lowest transitions. The index is at 633 nm, from ε∞ in a finite field, with that spectrum's dispersion.", "check_against_measurements": {"summary": "Against measurements on dense films and bulk glasses of oxides and oxynitrides, this method's mean error, and its root-mean-square error in a change, were: density 1% low and 5% (45 cases); Young's modulus 18% low and 21% (29 cases); index 1% high and 3% (34 cases); dielectric constant κ 3% low and 37% (76 cases); Tauc gap 13% low and 23% (31 cases, and 1 with no value). Over amorphous materials of all sorts, they were 1% high and 2% for 50 bond lengths, and 1% high and 13% for 53 coordination numbers. No formation energy or thermal conductivity was compared.", "properties": {"density": {"bar": "met", "least_change_taken_as_resolved": "12%"}, "Young's modulus": {"bar": "missed, with an error in a change of 21% (23% among films), against a bar of 11% and 64% for predicting no change", "least_change_taken_as_resolved": "26%"}, "refractive index": {"bar": "missed, with an error in a change of 4.1% among films, against a bar of 3.5% and 19% for predicting no change", "least_change_taken_as_resolved": "7%"}, "dielectric constant κ": {"bar": "missed, with an error in a change of 37% (45% among films), against a bar of 15% and 90% for predicting no change", "least_change_taken_as_resolved": "57%"}, "Tauc gap": {"bar": "missed, with an error in a change of 23%, against a bar of 9% and 39% for predicting no change", "least_change_taken_as_resolved": "26%"}, "mean bond length": {"bar": "missed, with an error in a change of 2.7% among films, against a bar of 2% and 22% for predicting no change", "least_change_taken_as_resolved": "4%"}, "mean coordination number": {"bar": "missed, with an error in a change of 13% (15% among films), against a bar of 10% and 69% for predicting no change", "least_change_taken_as_resolved": "17%"}}}, "atoms_in_the_cell": {"B": 21, "O": 61, "Si": 11, "Y": 5}, "density_g_per_cm3": 2.729, "youngs_modulus_gpa": 66.265, "mean_coordination": 3.919, "mean_bond_length_angstrom": 1.685, "formation_energy_ev_per_atom": -2.849, "static_dielectric_constant": 5.811, "refractive_index": 1.59, "tauc_gap_ev": 6.793, "bulk_modulus_gpa": 39.746, "shear_modulus_gpa": 27.111, "electronic_dielectric_constant": 2.496, "hse06_gap_between_levels_at_gamma_ev": 6.511, "failures": [], "structure_from_the_learned_potential": {"cubic_cell_side_angstrom": 10.625, "positions_angstrom": {"B": [[6.948, 10.537, 9.363], [2.858, 8.705, 10.57], [9.1, 5.8, 0.813], [1.457, 3.164, 8.791], [0.125, 4.419, 10.308], [3.79, 2.411, 9.314], [4.121, 9.921, 4.246], [7.11, 1.511, 0.673], [2.782, 4.368, 5.078], [5.281, 1.165, 7.844], [4.876, 5.571, 6.029], [5.239, 5.742, 8.617], [9.091, 6.512, 4.736], [1.826, 4.918, 2.825], [8.351, 1.854, 9.287], [10.304, 8.952, 6.209], [9.077, 6.943, 7.147], [5.001, 4.06, 10.416], [2.023, 9.018, 7.157], [2.728, 6.692, 1.323], [6.898, 1.728, 5.867]], "O": [[2.764, 10.095, 7.37], [8.487, 9.789, 2.917], [0.746, 4.098, 2.934], [2.514, 1.505, 2.385], [3.572, 0.525, 4.577], [10.169, 8.758, 0.129], [6.822, 4.106, 3.527], [10.121, 5.664, 10.502], [3.775, 7.128, 2.08], [8.6, 7.176, 3.599], [6.887, 0.203, 0.25], [4.353, 9.043, 5.251], [6.122, 8.328, 7.109], [4.36, 9.656, 2.933], [8.181, 6.9, 8.248], [5.742, 0.285, 8.739], [8.422, 6.805, 5.882], [2.383, 7.381, 0.14], [4.575, 4.772, 9.287], [1.544, 9.482, 2.049], [0.701, 0.603, 3.955], [2.625, 2.82, 4.863], [0.993, 9.273, 6.111], [5.455, 5.661, 7.275], [5.782, 6.818, 9.282], [9.154, 2.681, 8.565], [4.729, 2.702, 10.291], [9.937, 3.675, 6.121], [9.374, 2.447, 2.826], [0.868, 4.385, 9.182], [4.07, 9.088, 0.392], [0.946, 2.473, 7.76], [8.996, 4.902, 1.852], [2.755, 5.011, 3.774], [1.715, 4.823, 5.967], [1.934, 5.652, 1.634], [6.797, 8.796, 4.66], [6.779, 1.854, 1.921], [5.81, 1.437, 6.606], [10.224, 5.988, 7.306], [5.619, 4.625, 0.82], [9.815, 8.285, 7.297], [10.605, 3.407, 0.55], [10.28, 1.021, 6.351], [9.425, 9.263, 5.164], [8.143, 2.017, 6.268], [6.799, 1.58, 4.461], [1.893, 9.557, 10.082], [5.293, 6.595, 5.146], [0.305, 0.61, 1.101], [4.705, 2.611, 3.217], [7.791, 2.354, 10.45], [2.014, 7.835, 7.788], [4.05, 4.58, 5.719], [6.167, 8.056, 1.832], [8.113, 0.588, 8.857], [4.099, 1.845, 8.109], [7.176, 9.057, 9.392], [10.234, 5.818, 4.691], [2.507, 2.784, 9.558], [8.167, 6.738, 0.735]], "Si": [[5.653, 8.128, 5.589], [4.64, 8.512, 1.821], [10.068, 3.637, 2.091], [1.268, 0.466, 2.482], [6.318, 2.633, 3.259], [3.366, 1.943, 3.703], [0.725, 9.726, 0.613], [6.82, 7.768, 8.453], [9.729, 2.367, 7.066], [0.149, 5.043, 6.052], [8.29, 8.722, 4.099]], "Y": [[1.846, 0.998, 6.223], [8.011, 8.949, 0.89], [6.644, 5.772, 2.222], [9.212, 0.998, 4.339], [0.459, 7.291, 9.047]]}}, "structure_relaxed_by_dft": {"cubic_cell_side_angstrom": 10.599, "positions_angstrom": {"B": [[6.925, 10.514, 9.353], [2.877, 8.684, 10.503], [9.059, 5.79, 0.806], [1.457, 3.164, 8.773], [0.117, 4.416, 10.267], [3.767, 2.392, 9.319], [4.103, 9.895, 4.226], [7.08, 1.519, 0.689], [2.78, 4.353, 5.061], [5.242, 1.148, 7.834], [4.888, 5.545, 6.005], [5.224, 5.713, 8.607], [9.06, 6.492, 4.711], [1.819, 4.897, 2.8], [8.323, 1.877, 9.279], [10.294, 8.938, 6.2], [9.048, 6.918, 7.13], [4.992, 4.026, 10.421], [2.058, 8.996, 7.14], [2.725, 6.674, 1.296], [6.873, 1.722, 5.872]], "O": [[2.81, 10.072, 7.341], [8.478, 9.784, 2.903], [0.742, 4.068, 2.913], [2.507, 1.504, 2.365], [3.559, 0.527, 4.567], [10.15, 8.716, 0.104], [6.815, 4.111, 3.562], [10.073, 5.655, 10.459], [3.762, 7.125, 2.061], [8.563, 7.164, 3.575], [6.874, 0.207, 0.267], [4.332, 9.002, 5.219], [6.096, 8.316, 7.098], [4.341, 9.651, 2.91], [8.153, 6.877, 8.23], [5.712, 0.28, 8.736], [8.394, 6.788, 5.861], [2.396, 7.356, 0.1], [4.577, 4.727, 9.272], [1.54, 9.453, 2.032], [0.698, 0.602, 3.943], [2.599, 2.814, 4.848], [1.01, 9.269, 6.11], [5.445, 5.651, 7.261], [5.749, 6.803, 9.27], [9.141, 2.699, 8.563], [4.71, 2.668, 10.299], [9.924, 3.648, 6.081], [9.332, 2.42, 2.794], [0.88, 4.402, 9.15], [4.085, 9.064, 0.366], [0.942, 2.472, 7.742], [8.97, 4.892, 1.851], [2.747, 4.997, 3.753], [1.724, 4.824, 5.957], [1.921, 5.636, 1.608], [6.789, 8.805, 4.659], [6.745, 1.858, 1.935], [5.782, 1.42, 6.599], [10.193, 5.957, 7.279], [5.597, 4.605, 0.854], [9.808, 8.258, 7.284], [10.56, 3.396, 0.525], [10.241, 0.996, 6.359], [9.421, 9.237, 5.146], [8.11, 2.03, 6.29], [6.794, 1.58, 4.463], [1.902, 9.544, 10.038], [5.315, 6.572, 5.122], [0.296, 0.608, 1.08], [4.692, 2.619, 3.236], [7.748, 2.376, 10.436], [2.042, 7.805, 7.765], [4.06, 4.555, 5.689], [6.163, 8.047, 1.847], [8.089, 0.607, 8.846], [4.065, 1.839, 8.102], [7.161, 9.036, 9.374], [10.208, 5.804, 4.666], [2.486, 2.777, 9.566], [8.122, 6.724, 0.73]], "Si": [[5.644, 8.113, 5.572], [4.635, 8.505, 1.808], [10.032, 3.616, 2.072], [1.259, 0.463, 2.463], [6.305, 2.64, 3.271], [3.349, 1.94, 3.689], [0.727, 9.697, 0.589], [6.793, 7.749, 8.44], [9.696, 2.361, 7.059], [0.155, 5.023, 6.024], [8.275, 8.716, 4.086]], "Y": [[1.843, 0.999, 6.214], [8.002, 8.924, 0.89], [6.619, 5.767, 2.243], [9.187, 1.006, 4.343], [0.486, 7.237, 9.015]]}}, "run_times": ["melt and quench on the learned potential PET-MAD-S 1.6 (with VASP's single points, to correct its pressure), 6 runs (98 to 101 atoms): 5,765 to 7,572 s each on 4 vCPUs (AMD EPYC).", "r²SCAN+rVV10 relaxation in VASP, 6 runs (98 to 101 atoms): 328 to 1,060 s each on 16 vCPUs (AMD EPYC).", "r²SCAN response to a field in VASP, 4 runs (98 to 101 atoms): 791 to 2,033 s each on 16 vCPUs (AMD EPYC, Intel Xeon).", "r²SCAN response to a field in VASP (again, by damped steps, as the Born charges had missed their sum rule) (98 atoms): 1,911 s on 16 vCPUs (AMD EPYC).", "r²SCAN+rVV10 force constants in VASP, 4 runs (98 to 101 atoms): 435 to 807 s each on 16 vCPUs (AMD EPYC, Intel Xeon).", "r²SCAN+rVV10 elastic constants in VASP, 6 runs (98 to 101 atoms): 617 to 922 s each on 16 vCPUs (AMD EPYC, Intel Xeon).", "HSE06 levels in VASP, 4 runs (98 to 101 atoms): 100 to 200 s each on 16 vCPUs (AMD EPYC, Intel Xeon).", "r²SCAN optical spectrum in VASP, 4 runs (98 to 101 atoms): 315 to 744 s each on 16 vCPUs (AMD EPYC, Intel Xeon)."]}